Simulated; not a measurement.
{"formula": "C12H14CoF2N2O8", "space_group": "C2/m", "property": "band gap", "method": {"name": "HSE06, without phonons or spin–orbit coupling", "program": "dft", "known_error": "In our tests on 44 magnetic insulators of 3d metals, HSE06 missed the measured gap, mostly an edge of absorption, by 0.7 eV on average, and was usually too wide."}, "notes": ["The least direct gap is taken within one spin.", "Excitations within a partly filled d shell can absorb light far below this gap.", "Coordinates of k are in the reciprocal axes of the conventional cell.", "The remaining notes are on the crystal's structure and ground state.", "r²SCAN+rVV10 can choose the wrong magnetic order, or give one to a crystal that really has none."], "caution": "The crystal's structure or ground state is in some doubt; see the notes after the results.", "values": {"band_gap_eV": 3.79, "gap_type": "indirect", "valence_top_at": "Γ", "conduction_bottom_at": "zone-boundary point k = (0.5, 0.5, −0.5)", "least_direct_gap_eV": 3.88, "least_direct_gap_at": "zone-boundary point k = (0.5, 0.5, −0.5)"}, "structure": {"cell": {"a": 14.632, "b": 6.542, "c": 8.364, "beta": 117.4}, "sites": [["N", "4i", 0.1392, 0, 0.2408], ["H", "4i", 0.0679, 0, 0.405], ["H", "4i", 0.2275, 0, 0.1028], ["H", "4i", 0.3992, 0, 0.6801], ["H", "8j", 0.0881, 0.1712, 0.8245], ["H", "8j", 0.1026, 0.3244, 0.9787], ["Co", "2a", 0, 0, 0], ["C", "4i", 0.1411, 0, 0.4019], ["C", "4i", 0.2288, 0, 0.2338], ["C", "4i", 0.2259, 0, 0.7376], ["C", "4i", 0.2323, 0, 0.5633], ["C", "4i", 0.3215, 0, 0.3893], ["C", "4i", 0.3261, 0, 0.5584], ["O", "4i", 0.1365, 0, 0.7243], ["O", "4i", 0.3082, 0, 0.8832], ["O", "8j", 0.0534, 0.2291, 0.8907], ["F", "4i", 0.4074, 0, 0.3711]], "relaxed_in": "r²SCAN+rVV10", "starting_structure": "a measured one from the Crystallography Open Database"}, "ground_state": {"method": "r²SCAN+rVV10", "program": "dft", "energy_above_hull_meV_per_atom": 201, "band_gap_eV": 1.73, "magnetic_order": "ferromagnetic", "kind_of_order_is_decided_in_this_method": false}, "notes_on_the_results": {"notes": ["Both edges belong to the minority spin.", "The remaining notes are on the crystal's structure and ground state.", "Its volume ends 6% smaller than in the measured structure from which it began. The calculation leaves out thermal and zero-point expansion.", "The magnetic order is undecided, since the lowest states are too close to rank with confidence."]}, "run_times": {"this_property": ["HSE06 single point with band energies (39 atoms, 30 k-points, bands at 5 k-points, spin-polarised): 53 s on 16 vCPUs (AMD EPYC)."]}}